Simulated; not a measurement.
{"formula": "EuPdSbO6", "space_group": "P-31c", "property": "Bader charges", "method": {"name": "r²SCAN, with Bader's analysis of the density", "program": "our DFT code", "known_error": "In our tests on over 100 crystals, our DFT code's and VASP's mean charges of an element differed by 0.01 e in the median, and by about 0.3 e at most, in perchlorates, where our DFT code's match a calculation with all the electrons."}, "notes": ["A Bader charge is not an oxidation state: in a salt it's usually smaller, and in an alloy it also counts how the atoms share the space.", "Our own script averages the atoms' charges, and gives any maximum of the density on a bond between two like atoms of a non-metal or metalloid to those atoms.", "The values leave out spin–orbit coupling.", "The remaining notes are on the crystal's structure and ground state.", "r²SCAN puts Eu's filled 4f levels too high, which narrows the gap of a compound of divalent Eu or closes it, and its volume can be 5% too small. It also binds trivalent Eu too weakly, by about 0.6 eV for each Eu atom beyond its usual error, in our test against measurement.", "Beside the open 4f shell of trivalent Ce, Eu or Yb, the gap in r²SCAN usually opens at the 4f levels, and was 4 to 8 times too narrow in our tests on five oxides.", "r²SCAN can choose the wrong magnetic order, or give one to a crystal that really has none."], "caution": "The crystal's structure or ground state is in some doubt; see the notes after the results.", "structure": {"cell": {"a": 5.204, "c": 10.031}, "sites": [["Eu", "2b", 0, 0, 0], ["Pd", "2c", "1/3", "2/3", 0.25], ["Sb", "2d", "2/3", "1/3", 0.25], ["O", "12i", 0.0008, 0.3622, 0.6408]], "relaxed_in": "r²SCAN", "starting_structure": "a guess, made by putting other elements into another crystal's structure, and relaxing or resizing it with learned potentials"}, "values": {"mean_charges_e": {"Eu": 2.21, "Pd": 1.54, "Sb": 3.04, "O": -1.13}, "mean_basin_volumes_Å3": {"Eu": 15.8, "Pd": 10.8, "Sb": 9.0, "O": 13.7}}, "ground_state": {"method": "r²SCAN", "program": "our DFT code", "energy_above_hull_meV_per_atom": 0, "magnetic_order": "ferromagnetic", "kind_of_order_is_decided_in_this_method": false}, "notes_on_the_results": {"notes": ["The remaining notes are on the crystal's structure and ground state.", "Its Eu has a moment of about 6 μB, which marks it as trivalent, or nearly so. The real trivalent ion has no moment in its ground state, since its orbital moment, which is left out here, cancels its spin. r²SCAN also puts its one empty majority-spin 4f level at or just above the Fermi level, which closes any real gap or makes it far too narrow.", "A distortion to a lower symmetry strains the crystal by up to 0.3% and shifts atoms by up to 0.01 Å, which is averaged out in the structure that is given."]}, "run_times": {"this_property": ["Our DFT code, r²SCAN single point with Bader charges (72 atoms, 48 k-points, spin-polarised): 22 min on 32 vCPUs (Intel Xeon)."]}}